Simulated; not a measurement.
{"formula": "C12H18BaN8O10", "space_group": "C2", "property": "Seebeck coefficient against doping and temperature", "of": {"carriers": "holes"}, "method": {"name": "Boltzmann equation at a constant relaxation time, on HSE06's bands with spin–orbit coupling, as our own script fitted them to its levels and r²SCAN's", "program": "The DFT code and BoltzTraP2 26.3.1", "known_error": "In our only tests with gaps over 1 eV in r²SCAN, on three oxides and TiCoSb, whose gaps reach 2.2 eV, it fell short of all 14 measured coefficients, typically by a third. Our checks add no k-points between the lines that a note describes, so a value can occasionally be off by several times what they show, above all where many bands cross near an edge, as in a supercell."}, "notes": ["Each mass is that of one parabolic band with as many holes and the same conductivity or Seebeck coefficient.", "While one sign of carrier conducts, the coefficient depends on how the relaxation time changes with energy, and not on its length. The second set of values has scattering in proportion to the density of states, which in doped crystals missed measurements by more, nearly always falling short, and sometimes had the wrong sign.", "The highest power factor is sought among the dopings of 10¹⁷ to 10²¹ per cm³ that give the coefficient the carriers' own sign, and leave the Fermi level within 0.5 eV of the gap.", "Doping only moves the Fermi level in the static crystal's bands, which is crude at 10²¹ per cm³. Phonon drag and polarons are left out, and whether the crystal can be so doped or so heated isn't calculated.", "The remaining notes are on the crystal's structure and ground state.", "The gap in r²SCAN+rVV10 is typically 20 to 30% too narrow, by our tests."], "caution": "Some of these results are doubtful; see the notes after them.", "structure": {"cell": {"a": 24.65, "b": 4.641, "c": 8.18, "beta": 103.92}, "sites": [["Ba", "2a", 0, 0.0157, 0], ["C", "4c", 0.0459, 0.4013, 0.3202], ["C", "4c", 0.0859, 0.5329, 0.4742], ["C", "4c", 0.1433, 0.579, 0.4379], ["C", "4c", 0.1857, 0.6966, 0.5834], ["C", "4c", 0.2228, 0.9868, 0.7855], ["C", "4c", 0.2387, 0.5977, 0.6521], ["O", "4c", 0.0213, 0.1706, 0.3399], ["O", "4c", 0.0408, 0.5307, 0.1826], ["O", "4c", 0.0831, 0.7609, 0.8668], ["O", "4c", 0.1218, 0.0471, 0.0711], ["O", "4c", 0.1677, 0.6765, 1.0123], ["N", "4c", 0.0897, 0.346, 0.6246], ["N", "4c", 0.1251, 0.8257, 0.9845], ["N", "4c", 0.1764, 0.9416, 0.668], ["N", "4c", 0.2386, 0.2845, 0.2203], ["H", "4c", 0.052, 0.243, 0.6153], ["H", "4c", 0.0683, 0.7403, 0.4991], ["H", "4c", 0.0971, 0.4721, 0.7322], ["H", "4c", 0.1215, 0.1871, 0.6368], ["H", "4c", 0.137, 0.7236, 0.3293], ["H", "4c", 0.1584, 0.3741, 0.3996], ["H", "4c", 0.199, 0.273, 0.1467], ["H", "4c", 0.2302, 0.161, 0.875], ["H", "4c", 0.2385, 0.9171, 0.3795]], "relaxed_in": "r²SCAN+rVV10", "starting_structure": "a measured one from the Crystallography Open Database"}, "values": {"net_doping_per_cm3": [1e+18, 1e+19, 1e+20, 1e+21], "seebeck_coefficient_microvolt_per_K": {"300 K": [719, 520, 320, 105], "600 K": [744, 545, 346, 135], "900 K": [757, 559, 359, 151]}, "seebeck_coefficient_with_scattering_by_density_of_states_microvolt_per_K": {"300 K": [754, 555, 355, 137], "600 K": [775, 576, 376, 163], "900 K": [782, 584, 384, 173]}, "seebeck_coefficient_by_axis_microvolt_per_K": {"best conducting": {"300 K": [720, 521, 321, 105], "600 K": [744, 546, 346, 135], "900 K": [757, 559, 359, 151]}, "second": {"300 K": [null, null, null, null], "600 K": [null, null, null, null], "900 K": [null, null, null, null]}, "third": {"300 K": [null, null, null, null], "600 K": [null, null, null, null], "900 K": [null, null, null, null]}}, "conductivity_over_relaxation_time_1e18_per_ohm_m_s": {"300 K": [0.0093, 0.093, 0.93, 9.4], "600 K": [0.0091, 0.091, 0.91, 8.9], "900 K": [0.0087, 0.086, 0.86, 8.3]}, "conductivity_over_relaxation_time_by_axis_1e18_per_ohm_m_s": {"best conducting": {"300 K": [0.027, 0.27, 2.8, 28], "600 K": [0.027, 0.27, 2.7, 26], "900 K": [0.026, 0.26, 2.6, 25]}, "second": {"300 K": [null, null, null, null], "600 K": [null, null, null, null], "900 K": [null, null, null, null]}, "third": {"300 K": [null, null, null, null], "600 K": [null, null, null, null], "900 K": [null, null, null, null]}}, "fermi_level_below_the_valence_band_top_eV": {"300 K": [-0.17, -0.11, -0.05, 0.04], "600 K": [-0.36, -0.24, -0.12, 0.03], "900 K": [-0.56, -0.39, -0.2, 0.01]}, "conductivity_mass_in_electron_masses": {"300 K": [3.0, 3.0, 3.0, 3.0], "600 K": [3.1, 3.1, 3.1, 3.2], "900 K": [3.3, 3.3, 3.3, 3.4]}, "seebeck_mass_in_electron_masses": {"300 K": [5.7, 5.7, 5.5, 3.8], "600 K": [3.5, 3.5, 3.4, 2.6], "900 K": [2.6, 2.6, 2.5, 2.0]}, "highest_power_factor_over_relaxation_time_1e10_W_per_m_K2_s": {"300 K": 14, "600 K": 18, "900 K": 20}, "doping_at_that_power_factor_per_cm3": {"300 K": 4e+20, "600 K": 6e+20, "900 K": 7e+20}, "seebeck_coefficient_at_that_power_factor_microvolt_per_K": {"300 K": 188, "600 K": 190, "900 K": 191}, "gap_of_these_bands_eV": 4.2}, "ground_state": {"method": "r²SCAN+rVV10", "program": "dft", "energy_above_hull_meV_per_atom": 292, "magnetic_order": "none"}, "notes_on_the_results": {"notes": ["The bands are r²SCAN's, corrected by a fit to HSE06's own levels at 36 k-points. Near the edges the fit misses a point that is left out of it by about 1 meV, on average.", "The bands have a gap of 4.20 eV, against a gap of 3.23 eV in r²SCAN with spin–orbit coupling.", "Within 0.3 eV of their top, the valence bands have maxima at the zone-boundary point k = (0.5, 0.5, 0) (one valley, in one spin–orbit branch) and at the zone-boundary point k = (0.5, 0.5, 0) (one valley, in one spin–orbit branch, 0.02 eV lower). Here k is in the reciprocal axes of the conventional cell. Valleys with a barrier of under 15 meV between them count as one. Where the coupling parts the spins, a valley that is named for a point may lie beside it. Where two bands cross, the interpolation can make the crossing look like a valley.", "The sums count the calculated bands' states within 1.2 eV of the band edges, with BoltzTraP2's limit on the Fermi function's argument (fd._FD_XMAX) set to 60. For the second set, our script finds the mean squared velocity at each energy in bins of 0.005 meV, on up to eight randomly shifted k-meshes.", "BoltzTraP2 interpolated the bands from 677 k-points that symmetry leaves distinct, and misses further points near the edges by about 1 meV. The crystal's lattice planes lie up to 12.0 Å apart, so each k-point near a band edge was put on a line of 16 across the zone, at right angles to those planes. As a check, the sums were repeated with lines of half as many, and with a Fourier series that is smoother from one line to the next, each time with other random shifts. That changes the given tables of Seebeck coefficients and conductivities by 2% or less, with a coefficient's size taken as at least 86 μV/K and at most 500. Any that it changes by over 5%, or doesn't give, is null, as is an axis's coefficient wherever its conductivity is. So is any mass or power factor that rests on one, or itself changes by over 10%, or whose best doping isn't settled. The values along an axis are null wherever it conducts under 2% as well as the best, since the fit's errors of a few meV can exceed the bands' own dispersion along it.", "The values without an axis are for grains of all orientations side by side. In so low a symmetry the axes are the conductivity's principal ones, which are found anew at each doping and temperature. It can conduct under 5% as well along the second and along the third as it does at best, so the coefficient there is of little use."]}, "run_times": {"this_property": ["r²SCAN single point, 2 runs (49 atoms): 12 s (25 k-points) and 19 s (96 k-points) on 16 vCPUs (AMD EPYC).", "r²SCAN single point with band energies, 2 runs (49 atoms, 25 k-points): 17 s (bands at 18 k-points) and 34 s (bands at 75 k-points) on 16 vCPUs (AMD EPYC).", "r²SCAN+SOC single point with band energies, 7 runs (49 atoms, 25 k-points): from 33 s (bands at 6 k-points) to 2.7 min (bands at 77 k-points) on 16 vCPUs (Intel Xeon), summing to 8.8 min.", "Gaussian-process model of a hybrid's correction to the bands, 3 runs: 1 to 2 s each on 4 vCPUs (AMD EPYC), summing to 5 s.", "HSE06+SOC single point with band energies, 3 runs (49 atoms, 10 k-points, light settings): from 5.3 min (bands at 9 k-points) to 6.6 min (bands at 12 k-points) on 32 vCPUs (Intel Xeon), summing to 17 min.", "r²SCAN+SOC single point with band energies, 6 runs (49 atoms, 25 k-points): from 1.9 min to 5.2 min (both of those: bands at 82 k-points) on 16 vCPUs (Intel Xeon), summing to 22 min.", "BoltzTraP2, band interpolation and Boltzmann transport, 3 runs (49 atoms): from 9 s (4 bands, 345 irreducible k-points) to 34 s (8 bands, 677 irreducible k-points) on 4 vCPUs, summing to 57 s.", "BoltzTraP2, band interpolation and search for valleys (49 atoms, 4 bands, 190 irreducible k-points): 5 s on 4 vCPUs (Intel Xeon).", "Together these used 18 vCPU-hours."]}}